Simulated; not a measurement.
{"formula": "La2FeN2", "space_group": "I4/mmm", "property": "altermagnetism and spin splitting", "method": {"name": "r²SCAN", "program": "dft", "known_error": "Its classing of a given order agreed with a second analysis for all 137 antiferromagnets in our tests, so it is as sure as the calculated order and structure."}, "notes": ["These values belong to the calculated collinear order, which may well not be the real one, and another order would have others.", "The remaining notes are on the crystal's structure and ground state.", "r²SCAN can give a metal moments that are too large, or that the real one lacks, and can choose the wrong order.", "r²SCAN puts the magnetic metals Cr, Fe and Co too low in energy beside many of their compounds, so this crystal's energy above the hull may be too high."], "caution": "The crystal's structure or ground state is in some doubt; see the notes after the results.", "values": {"is_altermagnet": false, "largest_spin_moment_within_a_sphere_μB": 2.38}, "structure": {"cell": {"a": 3.795, "c": 12.226}, "sites": [["La", "4e", 0, 0, 0.3547], ["Fe", "2a", 0, 0, 0], ["N", "4e", 0, 0, 0.153]], "relaxed_in": "r²SCAN", "starting_structure": "a calculated one from the Alexandria database"}, "ground_state": {"method": "r²SCAN", "program": "dft", "energy_above_hull_meV_per_atom": 26, "magnetic_order": "antiferromagnetic", "kind_of_order_is_decided_in_this_method": false}, "notes_on_the_results": {"notes": ["In the calculated order, spins are parallel out to 5.37 Å, and opposed in all of the Fe–Fe pairs at 6.68 Å and in none at 7.59 Å. The real crystal's pattern can be another.", "It isn't an altermagnet, since a translation takes one spin's atoms to the other's, which makes the two spins' bands the same at every k-point. None of the orders that were searched is one.", "The remaining notes are on the crystal's structure and ground state.", "The magnetic order is undecided, since the lowest states are too close to rank with confidence."]}}